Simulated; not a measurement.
{"formula": "KTl3In2Cl6", "space_group": "C2/m", "property": "effective masses", "method": {"name": "r²SCAN+rVV10 without spin–orbit coupling or phonons, as the bare bands' conductivity masses, averaged over each edge's carriers at 300 K", "program": "The DFT code and BoltzTraP2 26.3.1", "known_error": "In our tests against HSE06 with spin–orbit coupling, r²SCAN's mean masses were 8% off for the electrons of 12 semiconductors and 13% off for the holes of nine, which were mostly too light."}, "notes": ["A carrier's mass is the harmonic mean over directions.", "The distance to the next band is the least at one k-point, among the states within 0.1 eV of the edge.", "Spin–orbit coupling on its heavy atoms can change the masses markedly.", "Coordinates of k are in the reciprocal axes of the conventional cell.", "The remaining notes are on the crystal's structure and ground state.", "Without spin–orbit coupling, the gap in r²SCAN+rVV10 of a halide of Tl or Pb is typically about 10% too narrow.", "With spin–orbit coupling a gap in r²SCAN+rVV10 is usually too narrow, so it needn't be nearer the real one than the gap without."], "structure": {"cell": {"a": 7.792, "b": 13.376, "c": 7.713, "beta": 109.25}, "sites": [["K", "2a", 0, 0, 0], ["Tl", "2d", 0, 0.5, 0.5], ["Tl", "4h", 0, 0.1694, 0.5], ["In", "4g", 0, 0.3343, 0], ["Cl", "4i", 0.239, 0, 0.7461], ["Cl", "8j", 0.2418, 0.1639, 0.2394]], "relaxed_in": "r²SCAN+rVV10", "starting_structure": "a calculated one from the Alexandria database"}, "values": {"electron_mass_mₑ": 0.42, "electron_masses_by_direction_mₑ": {"at 3° from the normal to the bc plane": 0.46, "across that direction": 0.4}, "electron_density_of_states_mass_mₑ": 0.79, "effective_density_of_conduction_states_at_300_K_per_cm3": 1.8e+19, "conduction_bottom_at": "zone-boundary point k = (0.5, 0.5, −0.5)", "distance_to_the_next_conduction_band_eV": 0.86, "hole_mass_mₑ": 0.75, "hole_masses_by_direction_mₑ": {"along [10−1]": 0.52, "along [101]": 0.78, "along b": 1.2}, "hole_density_of_states_mass_mₑ": 1.6, "effective_density_of_valence_states_at_300_K_per_cm3": 5.1e+19, "valence_top_at": "zone-boundary point k = (0, 1, 0)", "distance_to_the_next_valence_band_eV": 0.24}, "ground_state": {"method": "r²SCAN+rVV10", "program": "dft", "energy_above_hull_meV_per_atom": 67, "magnetic_order": "none"}, "notes_on_the_results": {"notes": ["The valence band comes within 0.02 eV of its top at the zone-boundary point k = (0.5, 0.5, −0.5) too."]}, "run_times": {"this_property": ["r²SCAN+rVV10 single point with band energies, 6 runs (12 atoms, 3×3×3 k-mesh): from 4 s (bands at 46 k-points) to 45 s (bands at 320 k-points) on 16 vCPUs, summing to 2.4 min.", "BoltzTraP2, band interpolation and Boltzmann transport (12 atoms, 3 bands, 651 irreducible k-points): 17 s on 4 vCPUs (Intel Xeon).", "Together these used 39 vCPU-minutes."]}}